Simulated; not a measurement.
{"formula": "Ba2Cu5F14", "space_group": "C2/c", "property": "lattice thermal conductivity", "of": {"temperature_K": 300}, "method": {"name": "harmonic phonons by finite displacements in r²SCAN", "program": "Our DFT code for the forces and phonopy 4.13 for the interpolation, with our own scripts for the force constants and sums", "known_error": "In our tests of r²SCAN, 11 of 136 crystals with a measured structure had an imaginary mode, and in 7 crystals whose lowest mode was at 20i to 73i cm⁻¹, VASP's lay within 9 cm⁻¹ of it."}, "notes": ["Wavevectors q are in the reciprocal axes of the conventional cell.", "The remaining notes are on the crystal's structure and ground state.", "r²SCAN can choose the wrong magnetic order, or give one to a crystal that really has none."], "caution": "Some of these results are doubtful; see the notes after them.", "structure": {"cell": {"a": 18.123, "b": 6.637, "c": 10.358, "beta": 117.19}, "sites": [["Ba", "8f", 0.1628, 0.1165, 0.1299], ["Cu", "4e", 0, 0.1471, 0.25], ["Cu", "8f", 0.0353, 0.3592, 0.6399], ["Cu", "8f", 0.1751, 0.3808, 0.4921], ["F", "8f", 0.0314, 0.0742, 0.6412], ["F", "8f", 0.0364, 0.3526, 0.1327], ["F", "8f", 0.0769, 0.3711, 0.8883], ["F", "8f", 0.1094, 0.1482, 0.3955], ["F", "8f", 0.1409, 0.3407, 0.6408], ["F", "8f", 0.2223, 0.3654, 0.3633], ["F", "8f", 0.2506, 0.4211, 0.1059]], "relaxed_in": "r²SCAN", "starting_structure": "a measured one from the Crystallography Open Database"}, "values": {"conductivity_W_per_m_K": null}, "ground_state": {"method": "r²SCAN", "program": "our DFT code", "energy_above_hull_meV_per_atom": 0, "magnetic_order": "antiferromagnetic"}, "notes_on_the_results": {"notes": ["No conductivity was calculated, since the Boltzmann equation needs every phonon to be real.", "There are imaginary modes at 4 of the 6 wavevectors that were calculated. The lowest calculated mode is 27i cm⁻¹ at q = (1, 0, 1/2). It has 69% of its kinetic energy on F and 23% on Cu. F moves furthest. So the crystal would distort at 0 K, unless zero-point motion prevents it. Heat can make such a structure stable, which harmonic phonons can't show.", "The remaining notes are on the crystal's structure and ground state.", "Without a U, the gap in r²SCAN of a compound with moments on an open d shell can be several times too narrow."]}, "run_times": {"this_property": ["Our DFT code, r²SCAN single point, 287 runs (spin-polarised): from 73 s (42 atoms, 64 k-points) to 5.5 min (84 atoms, 32 k-points) on 16 vCPUs, summing to 14 h.", "Our DFT code, PBEsol+U single point, 3 runs (42 atoms, spin-polarised): from 21 s (24 k-points) to 83 s (72 k-points) on 16 vCPUs (AMD EPYC), summing to 2.2 min.", "Our DFT code, PBEsol+U search for the lowest filling of the orbitals (42 atoms, 9 k-points, spin-polarised, light settings): 76 s on 16 vCPUs (AMD EPYC).", "Our DFT code, PBEsol+U relaxation (42 atoms, 24 k-points, spin-polarised, 6 steps): 62 s on 16 vCPUs (AMD EPYC).", "Our DFT code, PBEsol+U single point with band energies, 2 runs (42 atoms, 72 k-points, spin-polarised): 99 s (bands at 39 k-points) and 2.3 min (bands at 63 k-points) on 16 vCPUs (AMD EPYC).", "Our DFT code, PBEsol+U DFPT permittivity and Born charges with their ground state (42 atoms, 24 k-points, further k-points of its own for the field's response, spin-polarised): 2.5 min on 16 vCPUs (AMD EPYC).", "phonopy, phonon spectrum and thermal properties from given force constants (42 atoms): 62 s on 4 vCPUs (Intel Xeon).", "phonopy, phonon density of states from given force constants (42 atoms): 16 s on 4 vCPUs (Intel Xeon).", "Together these used 222 vCPU-hours."]}}